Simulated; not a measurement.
{"formula": "Sr8Co8O23", "space_group": "Fmm2", "property": "relaxed structure and formation energy", "method": {"name": "r²SCAN+U (U = 2.3 eV on Co)", "program": "dft", "known_error": "On oxides and halides with a U in our tests, it missed measured formation enthalpies by 0.03 eV per atom and volumes by 1% on average. Its competing phases and elements may have used one too. Put on one zero, their energies agreed within 0.13 meV per atom in nine of ten, but about one magnetic run in fifty ended in another state."}, "notes": ["A learned potential took the relaxation's first steps, and DFT finished it. No distortion of lower symmetry was looked for, except any that an order of spins or orbitals brings, so the crystal may be unstable against one.", "The hull is built from a list of measured and predicted phases of these elements, in the same method. Most of those were relaxed by a learned potential and then loosely by DFT, which in a few left the potential's cell as it was.", "The energies of the metals with a U, and of O₂, F₂ and Cl₂, each have a shift that is fitted to measured formation enthalpies.", "The states at the Fermi level are averaged over about 0.1 eV.", "A label such as Sr1 counts that element's sites, in the structure's order.", "The formation energy is relative to fcc Sr (ferromagnetic in r²SCAN, unlike the real metal; the moments lower that metal by about 8 meV per Sr atom), Co's fitted energy and O₂'s fitted energy.", "r²SCAN+U can choose the wrong magnetic order, or give one to a crystal that really has none.", "With a U, an order of the d orbitals can distort a crystal far more than it really does."], "caution": "Some of these results are doubtful; see the notes after them.", "values": {"formation_energy_eV_per_atom": -1.935, "energy_above_hull_meV_per_atom": 57, "band_gap_eV": 0.0, "states_at_fermi_level_per_eV_per_atom": 0.09, "unenhanced_sommerfeld_coefficient_mJ_per_K2_per_mol_of_atoms": 0.21, "density_g_per_cm3": 5.61, "volume_Å3_per_atom": 11.7, "magnetic_order": "ferrimagnetic", "kind_of_order_is_decided_in_this_method": false, "net_moment_μB_per_formula_unit": 1.22, "dimensions_of_bonding": 3, "is_polar": false, "nearest_neighbours_Å": {"Co–O": 1.77, "Sr–O": 2.54}, "neighbours": {"Sr1": "12 O at 2.55 to 2.96 Å [SrO₁₂ cuboctahedron]", "Sr2": "11 O at 2.54 to 2.93 Å", "Co1": "5 O (2 at 1.77, 2 at 1.89 and 1 at 1.90 Å) [CoO₅ square pyramid]", "Co2": "5 O (2 at 1.79, 2 at 1.81 and 1 at 1.89 Å) [CoO₅ square pyramid]", "Co3": "6 O (2 at 1.91, 2 at 2.02 and 2 at 2.04 Å) [CoO₆ octahedron]", "Co4 and Co5": "6 O at 1.84 to 2.16 Å [CoO₆ octahedron, uneven bonds]", "O1, O2, O4, O9 and O10": "2 Co at 1.84 to 2.04 Å (168 to 180° apart) and 4 Sr at 2.61 to 2.83 Å", "O3 and O6": "2 Co (1 at 1.77 to 1.81 and 1 at 2.12 to 2.16 Å) (160° apart) and 4 Sr (2 at 2.54 to 2.56 and 2 at 2.95 to 2.96 Å)", "O5 and O8": "2 Co at 1.92 to 1.93 Å (165° apart) and 4 Sr (2 at 2.55 to 2.56 and 2 at 2.89 to 2.93 Å)", "O7": "2 Co at 1.79 and 2.08 Å (169° apart) and 4 Sr (2 at 2.67 and 2 at 2.83 Å)"}, "shortest_distances_of_other_pairs_Å": {"Sr–Co": 3.27, "Co–Co": 3.79, "Sr–Sr": 3.81}, "lowest_mixture_of_other_formulas": [{"formula": "Sr6Co5O15", "space_group": "R3", "share_of_atoms": 0.667, "formation_energy_eV_per_atom": -2.112, "structure_is_from": "the Materials Project"}, {"formula": "SrCo3O6", "space_group": "C2", "share_of_atoms": 0.256, "formation_energy_eV_per_atom": -1.619, "structure_is_by_analogy": true}, {"formula": "SrO2", "space_group": "C2/c", "share_of_atoms": 0.077, "formation_energy_eV_per_atom": -2.196, "structure_is_from": "OQMD"}], "energy_above_that_mixture_meV_per_atom": 57}, "structure": {"cell": {"a": 15.398, "b": 15.497, "c": 7.647}, "sites": [["Sr", "16e", 0.1236, 0.1242, 0], ["Sr", "16e", 0.1279, 0.1294, 0.4988], ["Co", "4a", 0, 0, 0.2487], ["Co", "4a", 0, 0, 0.7526], ["Co", "8b", 0.25, 0.25, 0.2492], ["Co", "8c", 0, 0.2479, 0.2472], ["Co", "8d", 0.2494, 0, 0.2514], ["O", "4a", 0, 0, 0], ["O", "8b", 0.25, 0.25, 0.4993], ["O", "8c", 0, 0.1143, 0.7066], ["O", "8c", 0, 0.1213, 0.2746], ["O", "8c", 0, 0.2339, 0.9966], ["O", "8d", 0.1131, 0, 0.2937], ["O", "8d", 0.1159, 0, 0.7283], ["O", "8d", 0.2336, 0, 0.0018], ["O", "16e", 0.1191, 0.2471, 0.7488], ["O", "16e", 0.2482, 0.1185, 0.2497]], "relaxed_in": "r²SCAN+U (U = 2.3 eV on Co)", "before_relaxation": {"source": "a calculated one from the Materials Project", "space_group": "I4/mmm", "cell": {"a": 10.999, "c": 7.746}, "sites": [["Sr", "8i", 0.245, 0, 0], ["Sr", "8j", 0.2412, 0.5, 0], ["Co", "4d", 0, 0.5, 0.25], ["Co", "4e", 0, 0, 0.2594], ["Co", "8f", 0.25, 0.25, 0.25], ["O", "2a", 0, 0, 0], ["O", "4c", 0, 0.5, 0], ["O", "8h", 0.2337, 0.2337, 0], ["O", "16k", 0.1302, 0.6302, 0.25], ["O", "16m", 0.1166, 0.1166, 0.282]]}}, "notes_on_the_results": {"notes": ["The crystal's structure is within 0.1 Å of space group I-42m.", "The crystal's relaxation began in space group I4/mmm with 39 atoms in the primitive cell, and didn't keep that symmetry.", "Through its 12 O, Sr1 shares faces with 6 Sr and 8 Co, and corners with 12 Sr. Through its 11 O, Sr2 shares faces with 6 Sr and 6 Co, edges with 2 Co, and corners with 11 Sr. Through their 5 O, Co1 and Co2 each share faces with 4 Sr, edges with 4 Sr, and corners with 5 Co (Co–O–Co 160 to 180°). Through their 6 O, Co3 to Co5 each share faces with 8 Sr, and corners with 6 Co (Co–O–Co 160 to 180°).", "The SrO₂ in the mixture lies 9 meV per atom below a measured form, which is in space group I4/mmm (COD 1010114).", "The magnetic order is undecided, since the lowest states are too close to rank with confidence.", "Against the structure on which the magnetic orders were first compared, the lowest one's relaxation shifts atoms by up to 0.13 Å.", "Occupations of the d shells' natural orbitals, out of 1 for each spin, with U = 2.3 eV on Co: Co3, majority 1.00 × 3, 0.97, 0.96 and minority 0.99, 0.42, 0.22, 0.19, 0.18; Co1, majority 1.00, 0.99 × 2, 0.95, 0.73 and minority 0.99, 0.47, 0.35, 0.28, 0.25; Co2, majority 1.00 × 2, 0.99, 0.98, 0.73 and minority 0.54, 0.53, 0.51, 0.36, 0.31; Co4, majority 1.00 × 3, 0.94, 0.82 and minority 0.99, 0.44, 0.26, 0.24 × 2. Other sites are left out.", "The electrons with a U may settle in several states, and this is the lowest that a search found in this cell. The orbitals with a U have less symmetry than the starting structure, and the atoms were free to follow.", "The crystal comes out as a metal with its U, which suits insulators: a U favours moments, and an order of charges or orbitals that would open a gap can be missed."]}, "run_times": {"relaxation_and_ground_state": ["The learned potential PET-OMat, first guess at the structure, which DFT may not use (39 atoms): 8 s on 4 vCPUs (Intel Xeon).", "r²SCAN+U single point (39 atoms, 3×3×3 k-mesh, spin-polarised): 1.8 min on 4 vCPUs (AMD EPYC).", "r²SCAN+U single point, 25 runs (spin-polarised): from 34 s (39 atoms, 16 k-points, light settings) to 24 min (78 atoms, 40 k-points, light settings) on 16 vCPUs (AMD EPYC), summing to 3.4 h.", "r²SCAN+U single point, 5 runs (spin-polarised, light settings): from 8.7 min (39 atoms, 80 k-points) to 48 min (78 atoms, 40 k-points) on 32 vCPUs (AMD EPYC), summing to 95 min.", "r²SCAN+U search for the lowest filling of the orbitals, 2 runs (39 atoms, 2×2×2 k-mesh, spin-polarised, light settings): 22 to 23 min each on 16 vCPUs (AMD EPYC).", "r²SCAN+U search for the lowest filling of the orbitals (39 atoms, 2×2×2 k-mesh, spin-polarised, light settings): 85 s on 4 vCPUs (AMD EPYC).", "r²SCAN+U single point, 2 runs (39 atoms, 3×3×3 k-mesh, spin-polarised): 43 s to 3.2 min each on 4 vCPUs (AMD EPYC).", "r²SCAN+U single point, 61 runs: from 10 s (39 atoms, 81 k-points, light settings) to 25 min (39 atoms, 252 k-points, spin-polarised) on 16 vCPUs, summing to 3.1 h.", "r²SCAN+U relaxation, 17 runs: from 36 s (39 atoms, 96 k-points, 7 steps) to 74 min (78 atoms, 48 k-points, spin-polarised, 12 steps) on 16 vCPUs, summing to 4.1 h.", "r²SCAN+U relaxation (78 atoms, 126 k-points, spin-polarised, 6 steps): 51 min on 32 vCPUs (AMD EPYC).", "r²SCAN+U single point, with its SCF unconverged, 4 runs (spin-polarised, light settings): from 8.2 min (78 atoms, 48 k-points) to 74 min (78 atoms, 40 k-points) on 16 vCPUs (AMD EPYC), summing to 1.7 h.", "r²SCAN+U single point with band energies (39 atoms, 245 k-points, bands at 171 k-points, spin-polarised): 7.7 min on 16 vCPUs (AMD EPYC).", "Together these used 292 vCPU-hours."]}}